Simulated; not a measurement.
{"formula": "ScZn11", "space_group": "I4_1/amd", "property": "plasma frequency and Fermi velocity", "method": {"name": "r²SCAN", "program": "The DFT code and BoltzTraP2 26.3.1", "known_error": "In our tests on 28 metals, its plasma frequencies missed the measured ones by 13% in the median and were mostly too high, most of all in the magnets Fe and FeSn, at 1.7 and 2.6 times the measured."}, "notes": ["BoltzTraP2 interpolated the bands from 430 irreducible k-points. The sums over the Fermi surface are at 300 K, without spin–orbit coupling. The plasma frequency is Drude's, unscreened. All electrons are taken to have one mean free path λ, which isn't calculated. Correlations that make electrons heavier are left out."], "values": {"plasma_frequency_eV": 3.86, "rms_fermi_velocity_1e5_m_per_s": 6.1, "resistivity_times_mean_free_path_1e-16_ohm_m2": 21.7, "lowest_plasma_frequency_eV": 3.55, "highest_plasma_frequency_eV": 4.42, "resistivity_times_mean_free_path_along_best_axis_1e-16_ohm_m2": 17.2, "resistivity_times_mean_free_path_along_worst_axis_1e-16_ohm_m2": 24.9}, "structure": {"origin_choice": 2, "cell": {"a": 10.359, "c": 6.649}, "sites": [["Sc", "4a", 0, 0.75, 0.125], ["Zn", "4b", 0, 0.25, 0.375], ["Zn", "8d", 0, 0, 0.5], ["Zn", "32i", 0.1209, 0.0462, 0.1746]], "relaxed_in": "r²SCAN", "starting_structure": "a calculated one from the Alexandria database"}, "ground_state": {"method": "r²SCAN", "program": "dft", "energy_above_hull_meV_per_atom": 21, "magnetic_order": "none"}, "notes_on_the_results": {"notes": ["The plasma frequency is 3.55 eV in the ab plane and 4.42 along c, with a root mean square of 3.86. On their own k-mesh, these sums have 0.23 states per eV and atom at the Fermi level.", "The resistivity times λ is 24.9 × 10⁻¹⁶ Ω m² in the ab plane and 17.2 along c, with a harmonic mean of 21.7."]}, "run_times": {"this_property": ["r²SCAN single point with band energies, 7 runs (24 atoms, 160 k-points): from 13 s (bands at 71 k-points) to 2.1 min (bands at 320 k-points) on 16 vCPUs, summing to 8.1 min.", "BoltzTraP2, band interpolation and Boltzmann transport, 4 runs (24 atoms, 8 bands): from 4 s (36 irreducible k-points) to 8 s (430 irreducible k-points) on 4 vCPUs (AMD EPYC), summing to 22 s.", "Together these used 2.2 vCPU-hours."]}}